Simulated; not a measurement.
{"formula": "AgZn", "space_group": "Cmmm", "property": "optical response and colour of a metal", "method": {"name": "r²SCAN", "program": "dft", "known_error": "In our tests on 21 metals, its reflectance near 633 nm missed the measured one by 4 percentage points in the median, but by 19 to 28 in copper, TiN and AuAl₂, and in an earlier test by 38 in VN."}, "notes": ["The spectrum is that of independent particles, without local fields or spin–orbit coupling. The free electrons' damping isn't calculated, but taken as 0.1 eV. The transitions between bands are smeared by 0.1 eV, and their lifetimes, which would smooth peaks and dips, are left out.", "A reflectance is a flat surface's at normal incidence, and the colour is that of its mirror reflection in daylight. They and ε are means over polarisations. The film is free-standing and has that mean ε, and the sunlight is AM1.5G. The sphere is far smaller than the wavelength, and a value for a range is a mean over photon energy.", "r²SCAN puts the filled d bands of Ag too high, so any transitions from them begin too low, in a true metal by some tenths of an eV.", "The lowest plasmon is taken as the first energy at which ε₁ rises through zero with an ε₂ under 2, or under 5 if that zero is sharp. The strongest peak of energy loss can lie far higher. Over 8 eV ε₁ often grazes zero, so the plasmon can be many eV wide, and another zero could have counted. Its energy hasn't been tested against measurement."], "structure": {"cell": {"a": 6.077, "b": 6.902, "c": 2.959}, "sites": [["Ag", "4i", 0, 0.2219, 0], ["Zn", "4h", 0.2806, 0, 0.5]], "relaxed_in": "r²SCAN", "starting_structure": "a calculated one from the Alexandria database"}, "values": {"unscreened_plasma_energy_of_free_electrons_eV": 9.26, "least_unscreened_plasma_energy_over_polarisations_eV": 8.98, "polarisation_of_plasmon_and_onset": "none, as they are those of the mean ε", "lowest_plasmon_eV": 10.2, "interband_onset_eV": null, "reflectance_percent": {"450 nm": 65, "550 nm": 63, "633 nm": 74, "650 nm": 77}, "permittivity_at_633_nm": {"ε1": -12, "ε2": 8.7}, "interband_ε2": {"0.5 eV": 22, "0.75 eV": 8.7, "1 eV": 4.5, "1.25 eV": 4.9, "1.5 eV": 4.3, "2 eV": 8.1, "3 eV": 8.5, "5 eV": 3.3}, "plasmonic_quality_−ε1/ε2_at_633_nm": 1.4, "colour_CIELAB": {"L*": 85, "a*": 5, "b*": 1, "C*": 5}, "sunlight_absorbed_by_an_opaque_piece_percent": 18, "daylight_through_a_10_nm_film_percent": 33, "width_of_hyperbolic_range_eV": 0.0, "absorption_of_a_small_sphere_in_water_um2_per_um3": {"400 to 700 nm": 19, "700 to 1350 nm": 1.5}, "mean_interband_ε2_from_800_to_2500_nm": 7.7}, "ground_state": {"method": "r²SCAN", "program": "dft", "energy_above_hull_meV_per_atom": 15, "magnetic_order": "none"}, "notes_on_the_results": {"notes": ["The free electrons' plasma energy is 9.26 eV (9.3 along a, 9.0 along b and 9.5 along c). The mean ε₁ first rises through zero at 7.85 eV, but with an ε₂ of 2.3 that is too damped to count as a plasmon. With such a loss a zero counts only if its width is under a fifth of its energy, and this one's width is more than that energy. The lowest zero that is sharp, or has little loss, is the plasmon at 10.20 eV.", "Up to 8 eV, the mean ε₂ of the transitions between bands has a local peak of 12 at 2.5 eV. It is already over 1 at 0.3 eV, the lowest energy that is looked at, so no onset is given. A clear window, in which it stays under 1 just above the plasmon, is looked for only where the plasmon lies under 5 eV.", "At 633 nm, depending on the polarisation, it reflects 77% along a, 69% along b and 77% along c, a contrast of 9 points by the unrounded values.", "The absorption of a small sphere of it in water has no strong, clear peak between 0.5 and 5 eV, but rises to 141 μm² per μm³ by 5 eV. The sphere's plasmon needs ε₁ near −3.5 and a small ε₂.", "From 7.26 eV to 8 eV, the highest that is looked at, ε₁ is negative for one polarisation and positive for another. But to count as hyperbolic it has to be larger in size than ε₂ in both, and no such range is 0.05 eV wide. Within that stretch it comes nearest at 7.99 eV, where ε is 0.32 + 2.4i along a, −0.32 + 2.0i along b and 0.21 + 2.4i along c.", "The remaining notes are on the crystal's structure and ground state.", "Another structure of this formula, one from the Materials Project in space group Pm, lies 6 meV per atom below the crystal."]}, "run_times": {"this_property": ["r²SCAN single point with independent-particle optics (4 atoms, 1,000 k-points, 52 bands, k·p interpolation between the k-points): 78 s on 4 vCPUs (AMD EPYC)."]}}